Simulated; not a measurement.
{"formula": "V3FeRu2", "space_group": "Cmmm", "property": "relaxed structure and formation energy", "method": {"name": "r²SCAN", "program": "dft", "known_error": "On magnetic metals in our tests, it missed measured formation enthalpies by 0.08 eV per atom and volumes by 2% on average. Its competing phases and elements may have used any of our builds. Put on one zero, their energies agreed within 0.13 meV per atom in nine of ten, but about one magnetic run in fifty ended in another state."}, "notes": ["A learned potential took the relaxation's first steps, and DFT finished it. No distortion of lower symmetry was looked for, except any that an order of spins or orbitals brings, so the crystal may be unstable against one.", "The hull is built from a list of measured and predicted phases of these elements, in the same method. Most of those were relaxed by a learned potential and then loosely by DFT, which in a few left the potential's cell as it was.", "In our tests the cohesive energies of 22 transition metals missed by 0.4 eV per atom on average, and a compound carries its elements' errors in proportion.", "The states at the Fermi level are averaged over about 0.1 eV.", "A label such as V1 counts that element's sites, in the structure's order.", "The formation energy is relative to bcc V, ferromagnetic bcc Fe and hcp Ru.", "Our list of phases has no other structure of this formula, so none was compared.", "r²SCAN puts the magnetic metals Cr, Fe and Co too low in energy beside many of their compounds, so one that has been made can seem unstable, most of all where that element is among its competing phases. In our tests, the formation energies of CoSb, Co₂P, Zr₂Co, HfCo₂, FeGe, FeSi and Cr₃Si lay about 0.1 to 0.2 eV per atom above measured ones, but those of Pt's alloys with Cr or Fe (CrPt₃, FePt, FePt₃ and Fe₃Pt) lay about as far below.", "r²SCAN can give a metal moments that are too large, or that the real one lacks, and can choose the wrong order."], "caution": "Some of these results are doubtful; see the notes after them.", "values": {"formation_energy_eV_per_atom": -0.236, "energy_above_hull_meV_per_atom": 68, "cohesive_energy_eV_per_atom": 5.45, "band_gap_eV": 0.0, "states_at_fermi_level_per_eV_per_atom": 0.77, "unenhanced_sommerfeld_coefficient_mJ_per_K2_per_mol_of_atoms": 1.82, "density_g_per_cm3": 8.75, "volume_Å3_per_atom": 13.0, "magnetic_order": "antiferromagnetic", "kind_of_order_is_decided_in_this_method": false, "net_moment_μB_per_formula_unit": 0.0, "dimensions_of_bonding": 3, "is_polar": false, "nearest_neighbours_Å": {"V–Fe": 2.52, "V–Ru": 2.55}, "neighbours": {"V1": "2 Fe at 2.52 Å, 6 Ru (2 at 2.55 and 4 at 2.58 Å) and 6 V (1 at 2.91, 4 at 2.99 and 1 at 3.01 Å)", "V2": "3 Fe (2 at 2.53 and 1 at 2.54 Å), 5 Ru (2 at 2.57, 2 at 2.59 and 1 at 2.63 Å) and 6 V at 2.85 to 3.07 Å", "Fe": "8 V (2 at 2.52, 4 at 2.53 and 2 at 2.54 Å) and 4 Ru (2 at 2.93 and 2 at 2.96 Å)", "Ru1": "8 V (4 at 2.55 and 4 at 2.57 Å), 4 Fe at 2.93 Å and 2 Ru at 2.96 Å", "Ru2": "8 V (4 at 2.58 and 4 at 2.63 Å) and 6 Ru at 2.96 Å", "Ru3": "8 V (2 at 2.57, 2 at 2.58 and 4 at 2.59 Å), 4 Ru (2 at 2.96 and 2 at 2.97 Å) and 2 Fe at 2.96 Å"}, "shortest_distances_of_other_pairs_Å": {"Fe–Fe": 3.03}, "lowest_mixture_of_other_formulas": [{"formula": "V5Ru3", "space_group": "Cmmm", "share_of_atoms": 0.718, "formation_energy_eV_per_atom": -0.367, "structure_is_from": "Alexandria"}, {"formula": "VFe7", "space_group": "I4/mmm", "share_of_atoms": 0.154, "formation_energy_eV_per_atom": -0.08, "structure_is_from": "our own calculations"}, {"formula": "VFeRu2", "space_group": "Fm-3m", "share_of_atoms": 0.128, "formation_energy_eV_per_atom": -0.219, "structure_is_from": "the Materials Project"}], "energy_above_that_mixture_meV_per_atom": 68}, "structure": {"cell": {"a": 4.182, "b": 12.6, "c": 5.921}, "sites": [["V", "4k", 0, 0, 0.246], ["V", "8n", 0, 0.3302, 0.2407], ["Fe", "4i", 0, 0.1632, 0], ["Ru", "2b", 0.5, 0, 0], ["Ru", "2c", 0.5, 0, 0.5], ["Ru", "4j", 0, 0.1663, 0.5]], "relaxed_in": "r²SCAN", "before_relaxation": {"source": "a calculated one from the Alexandria database", "space_group": "Cmmm", "cell": {"a": 4.216, "b": 12.638, "c": 5.921}, "sites": [["V", "4k", 0, 0, 0.2462], ["V", "8n", 0, 0.3285, 0.2368], ["Fe", "4i", 0, 0.1613, 0], ["Ru", "2b", 0.5, 0, 0], ["Ru", "2c", 0.5, 0, 0.5], ["Ru", "4j", 0, 0.1663, 0.5]]}}, "notes_on_the_results": {"notes": ["The magnetic order is undecided, since the lowest states are too close to rank with confidence."]}, "run_times": {"relaxation_and_ground_state": ["The learned potential PET-OMat, first guess at the structure, which DFT may not use (12 atoms): 7 s on 4 vCPUs (AMD EPYC).", "r²SCAN single point, 11 runs (12 atoms): from 15 s (192 k-points, light settings) to 55 s (192 k-points, spin-polarised, light settings) on 4 vCPUs (Intel Xeon), summing to 6.0 min.", "r²SCAN single point, 10 runs (spin-polarised): from 18 s (24 atoms, 96 k-points, light settings) to 52 s (12 atoms, 560 k-points) on 16 vCPUs (Intel Xeon), summing to 4.6 min.", "r²SCAN relaxation, 2 runs (12 atoms, 270 k-points, spin-polarised): 20 s (5 steps) and 44 s (7 steps) on 16 vCPUs.", "r²SCAN single point, with its SCF unconverged, 2 runs (12 atoms, spin-polarised, light settings): 5.5 min (192 k-points) and 7.7 min (200 k-points) on 4 vCPUs (Intel Xeon).", "r²SCAN single point, 3 runs (12 atoms, spin-polarised, light settings): from 2.3 min to 5.8 min (both of those: 200 k-points) on 16 vCPUs (Intel Xeon), summing to 11 min.", "r²SCAN single point with band energies (12 atoms, 560 k-points, bands at 244 k-points, spin-polarised): 92 s on 16 vCPUs (Intel Xeon).", "Together these used 6.1 vCPU-hours."]}}